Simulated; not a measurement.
{"series": "A molecule parts over two of the surface's atoms (the etchant: HX; the proton's relay: none; the surface: bare monoclinic ZrO₂(001); the earlier steps: 1 × HX on one Zr; the atoms to which its halves are drawn: Zr and O)", "what_changes": "the halogen X", "about": "These values are gathered from the members' own records, and the series may have further members that aren't given here. A pair of members is compared in the methods that have both. The methods disagree on it if two put it in opposite orders, each by more than any stated margin, and it's otherwise too close to tell if one is within that margin. Signs are counted likewise. A percentage is null where the mean size is within the margin. Agreement between methods doesn't show that they're right.", "quantities": [{"quantity": "the largest rise on the whole way from the reactants to the products, any desorption included, in eV", "methods_and_checks": ["Plane-wave PAW DFT on slabs in VASP 6.6.1, with no zero-point terms. A learned potential proposed the structures, r²SCAN+rVV10 converged them, and any other method is a single point on those. This sort of step hasn't been checked against measurements. Where 17 saddles from the same search were set against experiments, mostly for small molecules on silicon and metals, r²SCAN+rVV10's energy from the gas was off by 0.38 eV on average (70% of their mean size), and too low in 16. These checks, and any counts of repeated searches, are from calculations in our DFT code, another code. The quickest 26 of 28 steps that were searched afresh in both codes had the same sort of outcome, though in one a search found only a part of the path. Their r²SCAN+rVV10 barriers and other energies differed by a mean 0.018 eV (under 2%), and by at most 0.05 eV but for two reaction energies (0.13 and 0.28 eV), whose searches probably found different products. The other 2 weren't compared. RPBE has no dispersion term, so can put a state that dispersion binds, as it does a large adsorbed molecule, far too high. The methods' agreement is therefore also counted without it."], "members": [{"member": "F", "note": "A path with no barrier was found. The rise from the adsorbed complex is unknown. In its path's product the new halogen lies nearer to a second cation, Zr82."}, {"member": "Cl", "note": "No saddle was found. In its path's product the new halogen lies nearer to a second cation, Zr87.", "r²SCAN+rVV10": 0.0}, {"member": "Br", "note": "Its own record lists a doubt. Its saddle is very loose, or another motion's. In its path's product the new halogen lies nearer to a second cation, Zr87.", "r²SCAN+rVV10": 0.22, "HSE06-D3(BJ)": 0.21, "rev-vdW-DF2": 0.2, "RPBE": 0.18}]}, {"quantity": "the adsorption energy, in eV", "methods_and_checks": ["Plane-wave PAW DFT on slabs in VASP 6.6.1, with no zero-point terms. A learned potential proposed the structures, r²SCAN+rVV10 converged them, and any other method is a single point on those. This sort of step hasn't been checked against measurements. Where 17 saddles from the same search were set against experiments, mostly for small molecules on silicon and metals, r²SCAN+rVV10's energy from the gas was off by 0.38 eV on average (70% of their mean size), and too low in 16. These checks, and any counts of repeated searches, are from calculations in our DFT code, another code. The quickest 26 of 28 steps that were searched afresh in both codes had the same sort of outcome, though in one a search found only a part of the path. Their r²SCAN+rVV10 barriers and other energies differed by a mean 0.018 eV (under 2%), and by at most 0.05 eV but for two reaction energies (0.13 and 0.28 eV), whose searches probably found different products. The other 2 weren't compared. RPBE has no dispersion term, so can put a state that dispersion binds, as it does a large adsorbed molecule, far too high. The methods' agreement is therefore also counted without it."], "members": [{"member": "F", "note": "In its path's product the new halogen lies nearer to a second cation, Zr82.", "r²SCAN+rVV10": -0.86, "HSE06-D3(BJ)": -0.7, "rev-vdW-DF2": -0.72, "RPBE": -0.25}, {"member": "Cl", "note": "In its path's product the new halogen lies nearer to a second cation, Zr87.", "r²SCAN+rVV10": -0.52, "HSE06-D3(BJ)": -0.52, "rev-vdW-DF2": -0.44, "RPBE": 0.14}, {"member": "Br", "note": "Its own record lists a doubt. In its path's product the new halogen lies nearer to a second cation, Zr87.", "r²SCAN+rVV10": -0.51, "HSE06-D3(BJ)": -0.55, "rev-vdW-DF2": -0.43, "RPBE": 0.11}], "agreement": {"margin": 0.03, "all methods but RPBE": {"on_each_member's_sign": {"agree": 3, "disagree": 0}, "on_each_pair's_order": {"agree": 2, "disagree": 0, "too_close_to_tell": 1}}, "all methods": {"on_each_member's_sign": {"agree": 1, "disagree": 2}, "on_each_pair's_order": {"agree": 2, "disagree": 0, "too_close_to_tell": 1}}, "HSE06-D3(BJ) against r²SCAN+rVV10": {"on_each_member's_sign": {"agree": 3, "disagree": 0}, "on_each_pair's_order": {"agree": 2, "disagree": 0, "too_close_to_tell": 1}, "mean_difference": 0.04, "mean_absolute_difference_as_percent_of_the_mean_size": 10.6, "mean_absolute_difference_in_changes_between_members_as_percent_of_their_mean_size": 57.1}, "rev-vdW-DF2 against r²SCAN+rVV10": {"on_each_member's_sign": {"agree": 3, "disagree": 0}, "on_each_pair's_order": {"agree": 2, "disagree": 0, "too_close_to_tell": 1}, "mean_difference": 0.1, "mean_absolute_difference_as_percent_of_the_mean_size": 15.9, "mean_absolute_difference_in_changes_between_members_as_percent_of_their_mean_size": 17.1}, "RPBE against r²SCAN+rVV10": {"on_each_member's_sign": {"agree": 1, "disagree": 2}, "on_each_pair's_order": {"agree": 2, "disagree": 0, "too_close_to_tell": 1}, "mean_difference": 0.63, "mean_absolute_difference_as_percent_of_the_mean_size": 100.0, "mean_absolute_difference_in_changes_between_members_as_percent_of_their_mean_size": 14.3}}}, {"quantity": "the reaction energy, in eV", "methods_and_checks": ["Plane-wave PAW DFT on slabs in VASP 6.6.1, with no zero-point terms. A learned potential proposed the structures, r²SCAN+rVV10 converged them, and any other method is a single point on those. This sort of step hasn't been checked against measurements. Where 17 saddles from the same search were set against experiments, mostly for small molecules on silicon and metals, r²SCAN+rVV10's energy from the gas was off by 0.38 eV on average (70% of their mean size), and too low in 16. These checks, and any counts of repeated searches, are from calculations in our DFT code, another code. The quickest 26 of 28 steps that were searched afresh in both codes had the same sort of outcome, though in one a search found only a part of the path. Their r²SCAN+rVV10 barriers and other energies differed by a mean 0.018 eV (under 2%), and by at most 0.05 eV but for two reaction energies (0.13 and 0.28 eV), whose searches probably found different products. The other 2 weren't compared. RPBE has no dispersion term, so can put a state that dispersion binds, as it does a large adsorbed molecule, far too high. The methods' agreement is therefore also counted without it."], "members": [{"member": "F", "note": "In its path's product the new halogen lies nearer to a second cation, Zr82. Its path ends as *ZrF–F + H (on 1 O), where F99 is shared with Zr82.", "r²SCAN+rVV10": -2.57, "HSE06-D3(BJ)": -2.46, "rev-vdW-DF2": -2.27, "RPBE": -1.63}, {"member": "Cl", "note": "Its path ends as *ZrCl–Cl + H (on 1 O), where Cl99 is shared with Zr87. It's to the lowest product found, which is at another bond or site than the path. The path's own is -1.21 eV in r²SCAN+rVV10.", "r²SCAN+rVV10": -1.94, "HSE06-D3(BJ)": -2.01, "rev-vdW-DF2": -1.69, "RPBE": -0.8}, {"member": "Br", "note": "Its own record lists a doubt. In its path's product the new halogen lies nearer to a second cation, Zr87. Its path ends as *ZrBr–Br + H (on 1 O), where Br99 is shared with Zr87.", "r²SCAN+rVV10": -1.36, "HSE06-D3(BJ)": -1.48, "rev-vdW-DF2": -1.17, "RPBE": -0.29}], "agreement": {"margin": 0.03, "all methods but RPBE": {"on_each_member's_sign": {"agree": 3, "disagree": 0}, "on_each_pair's_order": {"agree": 3, "disagree": 0}}, "all methods": {"on_each_member's_sign": {"agree": 3, "disagree": 0}, "on_each_pair's_order": {"agree": 3, "disagree": 0}}, "HSE06-D3(BJ) against r²SCAN+rVV10": {"on_each_member's_sign": {"agree": 3, "disagree": 0}, "on_each_pair's_order": {"agree": 3, "disagree": 0}, "mean_difference": -0.0267, "mean_absolute_difference_as_percent_of_the_mean_size": 5.1, "mean_absolute_difference_in_changes_between_members_as_percent_of_their_mean_size": 19.0}, "rev-vdW-DF2 against r²SCAN+rVV10": {"on_each_member's_sign": {"agree": 3, "disagree": 0}, "on_each_pair's_order": {"agree": 3, "disagree": 0}, "mean_difference": 0.247, "mean_absolute_difference_as_percent_of_the_mean_size": 12.6, "mean_absolute_difference_in_changes_between_members_as_percent_of_their_mean_size": 9.1}, "RPBE against r²SCAN+rVV10": {"on_each_member's_sign": {"agree": 3, "disagree": 0}, "on_each_pair's_order": {"agree": 3, "disagree": 0}, "mean_difference": 1.05, "mean_absolute_difference_as_percent_of_the_mean_size": 53.7, "mean_absolute_difference_in_changes_between_members_as_percent_of_their_mean_size": 16.5}}}]}